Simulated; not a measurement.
{"formula": "CeNi2Al3", "space_group": "P6/mmm", "property": "relaxed structure and ground state", "method": {"name": "r²SCAN", "program": "dft", "in_general": "The crystal is relaxed with density functional theory in a plane-wave PAW code, using r²SCAN, a meta-GGA functional, with spin. DFT starts from a learned potential's guess (PET-MAD or PET-OMat) where that lies near the starting structure, and from the starting structure too where the guess goes far. A few collinear magnetic orders are tried wherever a moment survives, and the relaxation keeps the starting symmetry unless such an order lowers it. All this is at 0 K, for perfectly ordered crystals, without zero-point energy, spin–orbit coupling, a Hubbard U or long-range dispersion forces."}, "notes": ["r²SCAN leaves the 4f electron of trivalent Ce at the Fermi level, which can make an insulator a metal. A partly filled 4f shell has several states in r²SCAN, and a calculation can end in one that is up to 0.1 eV per atom above the lowest."], "structure": {"cell": {"a": 5.267, "c": 4.023}, "sites": [["Ce", "1a", 0, 0, 0], ["Ni", "2c", "1/3", "2/3", 0], ["Al", "3g", 0.5, 0, 0.5]], "relaxed_in": "r²SCAN", "starting_structure": "a calculated one from the Materials Project", "before_relaxation": {"space_group": "P6/mmm", "cell": {"a": 5.25, "c": 4.016}, "sites": [["Ce", "1a", 0, 0, 0], ["Ni", "2c", "1/3", "2/3", 0], ["Al", "3g", 0.5, 0, 0.5]]}}, "values": {"volume_Å3_per_atom": 16.11, "density_g_per_cm3": 5.82, "formation_energy_eV_per_atom": -0.614, "cohesive_energy_eV_per_atom": 4.62, "band_gap_eV": 0.0, "magnetic_order": "antiferromagnetic", "net_spin_moment_μB_per_formula_unit": 0.0, "largest_atomic_spin_moment_μB": 0.58}, "notes_on_the_results": {"notes": ["Relaxed CeNi₂Al₃: space group P6/mmm, 6 atoms in the primitive cell, 16.11 Å³ per atom, 5.82 g/cm³", "Neighbours: Ce has 6 Ni at 3.04 Å and 12 Al at 3.31 Å. Ni has 6 Al at 2.52 Å, 3 Ce at 3.04 Å and 3 Ni at 3.04 Å. Al has 4 Ni at 2.52 Å, 4 Al at 2.63 Å and 4 Ce at 3.31 Å [icosahedron].", "Formation energy: −0.614 eV per atom, from fcc Ce (space group Fm-3m), ferromagnetic fcc Ni (space group Fm-3m) and fcc Al (space group Fm-3m).", "Magnetism: antiferromagnetic, with no net moment. Spins are parallel out to 4.02 Å, and opposed in 2/3 of the Ce–Ce pairs at 5.27 Å and in 2/3 at 6.63 Å. The spins form alternating (100) layers, 4.6 Å apart. The moments within atomic spheres, whose radii are about 0.4 of each atom's shortest bond and so grow with it, are Ce ±0.58 μB.", "This is the lowest state found from five collinear starts. On the structure relaxed from parallel spins, rougher runs with fewer k-points give the states these energies in meV per Ce, by the share of Ce–Ce pairs that are opposed: this order (none at 4.02 Å and 2/3 at 5.27 Å), −17.5; all at 4.02 Å and 2/3 at 5.27 Å, −7.6; parallel, 0; all at 4.02 Å and none at 5.27 Å, +2.0. With each relaxed and with the full k-points, this state lies 15.3 meV per Ce below parallel spins. The list leaves out the state without moments, which lies at +7.2.", "Band gap (r²SCAN): none, so it is a metal. The density of states at the Fermi level, averaged over about 0.1 eV, is 0.66 per eV per atom."]}, "run_times": {"this_calculation": ["r²SCAN single point, 9 runs: from 4 s (6 atoms, 441 k-points, light settings) to 44 s (12 atoms, 216 k-points, spin-polarised, light settings) on 4 vCPUs (AMD EPYC), summing to 3.6 min.", "r²SCAN single point, 2 runs (12 atoms, spin-polarised): 38 s (240 k-points, light settings) and 2.1 min (600 k-points) on 16 vCPUs.", "r²SCAN relaxation (6 atoms, 441 k-points, spin-polarised, 3 steps): 35 s on 4 vCPUs (AMD EPYC).", "r²SCAN relaxation, 2 runs (spin-polarised, 4 steps): 45 s (6 atoms, 1,200 k-points) and 78 s (12 atoms, 600 k-points) on 16 vCPUs.", "r²SCAN single point with band energies (12 atoms, 600 k-points, bands at 225 k-points, spin-polarised): 61 s on 16 vCPUs (AMD EPYC).", "Together these used 1.8 vCPU-hours."]}}